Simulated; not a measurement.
{"formula": "CsIO3", "space_group": "Pmn2_1", "property": "large polarons", "method": {"name": "r²SCAN, by Fröhlich's model and Feynman's solution of it, from the band masses, the Born charges and the vibrations at Γ", "program": "dft", "known_error": "In our tests on six simple semiconductors and halides, the electrons' coupling lay within 20% of the value that follows from measurements in five (listed by Devreese, arXiv:cond-mat/0004497) and was half of it in CuCl (whose measured phonon we took from memory), and holes, edges of d or f bands and compounds of Pb, Bi or Po weren't tested."}, "notes": ["Spin–orbit coupling is left out. Where an edge is made of the levels of I, other than s levels, it can change that carrier's mass severalfold, and the other values change with the mass.", "Masses are in electron masses, at the polar phonons' energy from each band edge, and α is the Fröhlich coupling. The model leaves out short-range forces, which can trap a carrier whatever its α.", "Here k is in the reciprocal vectors of the cell that is given.", "The remaining notes are on the crystal's structure and ground state.", "The gap in r²SCAN is typically 20 to 30% too narrow, by our tests."], "values": {"electron_frohlich_coupling": 3.08, "electron_polaron_binding_meV": 93, "electron_polaron_mass_m_e": 1.3, "hole_frohlich_coupling": 3.73, "hole_polaron_binding_meV": 114, "hole_polaron_mass_m_e": 2.3, "mean_longitudinal_polar_phonon_meV": 29}, "structure": {"cell": {"a": 6.644, "b": 4.676, "c": 6.636}, "sites": [["Cs", "2a", 0, 0.0041, 0], ["I", "2a", 0, 0.522, 0.4829], ["O", "2a", 0, 0.9066, 0.5185], ["O", "4b", 0.2095, 0.4865, 0.3095]], "relaxed_in": "r²SCAN", "starting_structure": "a calculated one from the Materials Project"}, "ground_state": {"method": "r²SCAN", "program": "dft", "energy_above_hull_meV_per_atom": 0, "magnetic_order": "none"}, "notes_on_the_results": {"notes": ["ε∞ is 3.19 and ε₀ is 6.49, and 1/ε∞ − 1/ε₀, as a mean over directions, is 0.159. The longitudinal polar modes that screen most lie between 11 and 100 meV. One mean stands for them only roughly.", "Electrons, at the zone-boundary point k = (0, 0.5, 0): the conductivity mass is 0.64, and α uses ⟨√m⟩² = 0.67. Summed over the polar modes, α is 3.08, and with a mean phonon of 29 meV the length √(ħ/2mω) is 14.0 Å. The polaron is bound by 93.3 meV, and its mass is 1.3.", "Holes, at the zone-boundary point k = (0, 0.5, 0): the conductivity mass is 0.96, and α uses ⟨√m⟩² = 0.98. Summed over the polar modes, α is 3.73, and with a mean phonon of 29 meV the length √(ħ/2mω) is 11.6 Å. The polaron is bound by 114 meV, and its mass is 2.3."]}, "run_times": {"this_property": ["r²SCAN DFPT Γ-point phonons, permittivity and Born charges with their ground state (10 atoms, 48 k-points, further k-points of its own for the field's response): 19 s on 16 vCPUs (AMD EPYC).", "r²SCAN single point with band energies, 2 runs (10 atoms, 48 k-points): 7 s (bands at 5 k-points) and 19 s (bands at 56 k-points) on 4 vCPUs (AMD EPYC).", "Together these used 6.8 vCPU-minutes."]}}